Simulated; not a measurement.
{"formula": "MgTaCo2", "space_group": "Fm-3m", "property": "optical response and colour of a metal", "method": {"name": "r²SCAN", "program": "dft", "known_error": "In our tests on 21 metals, its reflectance near 633 nm missed the measured one by 4 percentage points in the median, but by 19 to 28 in copper, TiN and AuAl₂, and in an earlier test by 38 in VN."}, "notes": ["The spectrum is that of independent particles, without local fields or spin–orbit coupling. The free electrons' damping isn't calculated, but taken as 0.1 eV. The transitions between bands are smeared by 0.1 eV, and their lifetimes, which would smooth peaks and dips, are left out.", "A reflectance is a flat surface's at normal incidence, and the colour is that of its mirror reflection in daylight. They and ε are means over polarisations. The film is free-standing and has that mean ε, and the sunlight is AM1.5G. The sphere is far smaller than the wavelength, and a value for a range is a mean over photon energy.", "These are the figures of the magnetic order that is given, and can change much with that order. The plasma energy and colour can be far off if the moments are false. Its magnetic order, with its orbitals, has less symmetry than the structure, and so adds to any difference between polarisations. Domains, or warmth, would average that part out.", "The lowest plasmon is taken as the first energy at which ε₁ rises through zero with an ε₂ under 2, or under 5 if that zero is sharp. The strongest peak of energy loss can lie far higher. Over 8 eV ε₁ often grazes zero, so the plasmon can be many eV wide, and another zero could have counted. Its energy hasn't been tested against measurement.", "The remaining notes are on the crystal's structure and ground state.", "r²SCAN puts the magnetic metals Cr, Fe and Co too low in energy beside many of their compounds, so one that has been made can seem unstable, most of all where that element is among its competing phases.", "r²SCAN can give a metal moments that are too large, or that the real one lacks, and can choose the wrong order."], "caution": "The crystal's structure or ground state is in some doubt; see the notes after the results.", "values": {"unscreened_plasma_energy_of_free_electrons_eV": 3.86, "polarisation_of_plasmon_and_onset": "in the direction in which the crystal conducts best", "lowest_plasmon_eV": 15.9, "interband_onset_eV": null, "reflectance_percent": {"450 nm": 55, "550 nm": 53, "633 nm": 51, "650 nm": 51}, "permittivity_at_633_nm": {"ε1": 14, "ε2": 24}, "interband_ε2": {"0.5 eV": 14, "0.75 eV": 12, "1 eV": 14, "1.25 eV": 20, "1.5 eV": 23, "2 eV": 24, "3 eV": 23, "5 eV": 8.6}, "colour_CIELAB": {"L*": 78, "a*": 0, "b*": -3, "C*": 3}, "sunlight_absorbed_by_an_opaque_piece_percent": 47, "daylight_through_a_10_nm_film_percent": 17, "width_of_hyperbolic_range_eV": null, "absorption_of_a_small_sphere_in_water_um2_per_um3": {"400 to 700 nm": 9.0, "700 to 1350 nm": 4.2}, "mean_interband_ε2_from_800_to_2500_nm": 17}, "structure": {"cell": {"a": 6.036}, "sites": [["Mg", "4a", 0, 0, 0], ["Ta", "4b", 0.5, 0.5, 0.5], ["Co", "8c", 0.25, 0.25, 0.25]], "relaxed_in": "r²SCAN", "starting_structure": "a calculated one from the Alexandria database"}, "ground_state": {"method": "r²SCAN", "program": "dft", "energy_above_hull_meV_per_atom": 13, "magnetic_order": "antiferromagnetic"}, "notes_on_the_results": {"notes": ["The free electrons' plasma energy is 3.86 eV (4.6 along a, 4.6 along b and 1.4 along c). The plasmon is given for light polarised in the direction in which the crystal conducts best. That polarisation's ε₁ first rises through zero at 0.92 eV, but with an ε₂ of 12 that is too damped to count as a plasmon. The lowest zero that is sharp, or has little loss, is the plasmon at 15.90 eV.", "Up to 8 eV, the mean ε₂ of the transitions between bands has a local peak of 26 at 2.5 eV. For light polarised in the direction in which the crystal conducts best, the ε₂ of the transitions between bands is already over 1 at 0.3 eV, the lowest energy that is looked at, so no onset is given. A clear window, in which it stays under 1 just above the plasmon, is looked for only where the plasmon lies under 5 eV.", "At 633 nm, depending on the polarisation, the reflectance runs from 49 to 56%, a contrast of 7 points.", "Between 0.5 and 5 eV, a small sphere of it in water absorbs with its most prominent peak at 0.90 eV, where its cross-section for each volume is 5.6 μm² per μm³ and ε is −1.8 + 12i for the polarisation that absorbs most. By 5 eV that cross-section has risen further, to 61. The sphere's plasmon needs ε₁ near −3.5 and a small ε₂.", "From 0.3 eV, the lowest energy that is looked at, to 0.76 eV the crystal is hyperbolic: ε₁ is negative for one polarisation and positive for another, and in both larger in size than ε₂. The loss matters least at 0.33 eV, where ε is −146 + 73i along a and 23 + 11i along c. Its upper end is set by the negative ε₁, and just beyond it ε is −14 + 14i along a.", "The order of its spins splits polarisations that the structure makes alike, so its contrast between polarisations and any hyperbolic range may owe something to that order, and aren't given as values.", "The remaining notes are on the crystal's structure and ground state.", "In its magnetic order, a distortion strains the crystal by up to 2.1%, which is averaged out in the structure that is given."]}, "run_times": {"this_property": ["r²SCAN single point with independent-particle optics (8 atoms, 768 k-points, 384-point k-mesh for the optics, 123 bands, k·p interpolation between the k-points, spin-polarised): 4.5 min on 4 vCPUs (Intel Xeon)."]}}